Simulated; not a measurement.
{"formula": "RbNa2CeBr6", "space_group": "R3", "property": "band gap", "method": {"name": "HSE06, without phonons or spin–orbit coupling", "program": "dft", "known_error": "We have no test on such magnets, and in our tests on 44 magnetic insulators of 3d metals HSE06 missed the measured gap by 0.7 eV on average."}, "notes": ["HSE06's band edges were sought on its k-mesh, at points where the ground state's bands lie at or near their edges, and where its own levels pointed to a narrower gap. So a place that symmetry doesn't fix is usually taken from those bands, and is only rough.", "Coordinates of k are in the reciprocal axes of the conventional cell.", "The remaining notes are on the crystal's structure and ground state.", "r²SCAN+U can choose the wrong magnetic order, or give one to a crystal that really has none."], "caution": "The crystal's structure or ground state is in some doubt; see the notes after the results.", "structure": {"cell": {"a": 7.666, "c": 20.79}, "sites": [["Rb", "3a", 0, 0, 0], ["Na", "3a", 0, 0, 0.2031], ["Na", "3a", 0, 0, 0.7169], ["Ce", "3a", 0, 0, 0.5225], ["Br", "9b", 0.0059, 0.3409, 0.7871], ["Br", "9b", 0.0872, 0.7379, 0.2818]], "relaxed_in": "r²SCAN+U (U = 1 eV on Ce)", "starting_structure": "a calculated one from the Alexandria database"}, "values": {"band_gap_eV": 4.85, "gap_type": "direct", "valence_top_at": "near k = (0.47, −0.34, 0.6)", "conduction_bottom_at": "near k = (0.47, −0.34, 0.6)", "least_direct_gap_eV": 4.85, "sizes_of_the_largest_moments_within_atomic_spheres_μB": {"Ce": 0.99}}, "ground_state": {"method": "r²SCAN+U", "program": "dft", "energy_above_hull_meV_per_atom": 33, "band_gap_eV": 2.15, "magnetic_order": "ferromagnetic", "kind_of_order_is_decided_in_this_method": false}, "notes_on_the_results": {"notes": ["Both edges belong to the majority spin.", "The valence bands are as high at the zone-boundary point k = (0.5, 0, 0.5), to within 0.01 eV.", "The remaining notes are on the crystal's structure and ground state.", "The magnetic order is undecided, since the lowest states are too close to rank with confidence. The spins lie 7.7 Å or more apart and hardly couple, so they would be paramagnetic at all but the lowest temperatures."]}, "run_times": {"this_property": ["HSE06 single point with band energies (10 atoms, 25 k-points, bands at 4 k-points, spin-polarised): 2.3 min on 16 vCPUs (AMD EPYC)."]}}